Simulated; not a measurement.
{"material": "amorphous SiO₂/largely crystalline HfO₂ with an oxide layer of 75% Gd and 25% Ra", "family": "dipole layers between amorphous silica and largely crystalline hafnia", "design": {"dopant": "Gd", "codopant": "Ra", "share": 25}, "added_cations_1e14_per_cm2": {"Gd": 5.44, "Ra": 1.81}, "method": "Learned potentials made this structure. NEP89 quenched the two films, and PET-MAD relaxed them, and then, with every mass set to 25 u, melted the middle of the stack at 5000 K, held it at 3200 K for 4.5 ps, cooled it to 1400 K in 9 ps and then to 100 K, and relaxed it. r²SCAN in VASP at 420 eV (PAW, Γ point, dipole correction) then relaxed it for up to 12 steps, towards 0.12 eV/Å. Atoms tagged 0 stayed where the potentials put them, and those tagged 2 moved as one body. A threshold shift is the vacuum step of a blank, which is the same stack with a layer of HfO₂, less this stack's. The learned potential is poor for open 4f shells, so it melted Y in place of Gd, and only the DFT relaxation tells the two apart. There Gd is trivalent, with its 4f electrons held in the core, so their levels are left out of the gap. Our DFT code has no PAW file of Eu, Gd or Yb with 4f in the core, so VASP calculated these cells. The undoped ones are our DFT code's.", "check_against_measurements": "This method missed its check: for six elements, differences between mean shifts were 0.32 V off, where 0.25 was allowed and predicting no change gives 0.44. That supports a large change's direction, and not its size. The other quantities are unchecked. Measured with Gd alone, in other stacks: about −0.35 V from a cap of unknown dose, though +0.11 V without the gate's silicon overlayer (Caraveo-Frescas et al., Applied Physics Letters, 2012). No measured shift was compared for Ra.", "limits": "There is no silicon channel, gate metal or fixed charge, and the layer was put at the interface by hand. The potentials have no explicit long-range electrostatics. PET-MAD's energies favour large dipoles more than r²SCAN's do, so it probably exaggerates differences between layers. The slab's free faces can set its gap. The melt's height is fixed by an assumed volume for each oxide, which the added thickness mostly repeats.", "note": "This is one small glass. Its step scatters from glass to glass by 0.6 to 1.2 V, depending on the layer, so only the mean of many is a prediction. A state's shares are of its weight inside VASP's PAW spheres, and another division would give other shares.", "zero_of_the_shifts": "The blank only adds HfO₂ to HfO₂, which should shift nothing, yet its vacuum step lies 0.26 ± 0.05 V from that of the stack with no layer, for an unknown cause. So the zero of these shifts is unsure by about that much, and those from the blank were mostly more negative than the measured ones.", "threshold_shift_of_all_cells_V": {"mean": -0.665, "standard_error": 0.073, "cells": 128, "mean_from_the_stack_with_no_layer": -0.4}, "r2SCAN": {"vacuum_step_hafnia_less_silica_eV": -0.584, "slab_gap_eV": 3.681, "highest_filled_state_shares": {"O": 0.88, "Si": 0.0, "Hf": 0.01, "Gd": 0.1, "Ra": 0.01}, "lowest_empty_state_shares": {"O": 0.6, "Si": 0.33, "Hf": 0.0, "Gd": 0.06, "Ra": 0.01}, "threshold_shift_V": -0.586, "largest_force_left_eV_per_angstrom": 0.106, "dopants": {"Gd": {"effective_coordination_number": 4.64, "oxygen_bond_angstrom": 2.24, "share_of_its_oxygens_on_Si": 0.48, "share_of_its_oxygens_on_Hf": 0.48}, "Ra": {"effective_coordination_number": 5.08, "oxygen_bond_angstrom": 2.755, "share_of_its_oxygens_on_Si": 0.3, "share_of_its_oxygens_on_Hf": 0.5}}, "Si_O_Si_bridges": 41, "oxygens_on_one_Si": 13, "O_O_bonds": 0}, "structure_from_the_learned_potentials": {"cell_angstrom": [10.5, 10.5, 29.0], "elements": "O O O O O Si Si O O O O O O O Si O O Si O O O Si Si Si Si O O Si O O O Si O Si O O O O O O O Si O O O Si O Si O O Si Si O O Si O Si O O Si Si O O O Si O Si O O Si O Si Hf Hf Hf Hf Hf O O O O Hf O O Hf O Hf Hf Hf O O O O Hf O Hf O O O O O O O O O O O O O O O Hf Hf O Hf O Hf O O O Hf O Hf O O O O Hf O Hf O Hf Hf Hf O O O O O O O O O Hf O Gd O O O Gd O Gd O O Ra Gd O Ra Gd O Gd O O", "tags": "1110111100111110000111101000101100000110110110000100000100101100011000012121212121222121221112221112222122112112122122121111221111112122122122111111111111111111111", "positions_angstrom": [[5.77, 2.225, 12.475], [2.53, 7.568, 10.166], [2.148, 4.913, 9.841], [6.349, 4.383, 5.497], [6.84, 9.145, 8.852], [1.748, 6.257, 10.757], [9.616, 6.215, 11.588], [7.72, 5.928, 14.265], [3.03, 7.819, 5.85], [0.044, 4.913, 8.228], [2.366, 10.19, 10.001], [7.864, 8.406, 15.495], [7.293, 0.453, 10.938], [5.58, 5.831, 11.67], [6.777, 2.005, 11.244], [4.617, 9.996, 6.018], [5.6, 1.878, 5.504], [1.66, 4.864, 8.284], [2.139, 3.711, 7.252], [1.942, 6.137, 12.336], [4.895, 10.266, 10.637], [7.431, 9.853, 14.892], [2.477, 8.813, 9.176], [7.954, 4.515, 5.762], [6.588, 6.719, 10.823], [3.749, 8.804, 8.199], [10.024, 2.492, 7.183], [2.183, 3.877, 5.631], [6.465, 7.001, 19.7], [4.959, 3.397, 7.577], [3.755, 1.882, 9.461], [9.552, 3.131, 11.297], [3.728, 3.622, 5.201], [8.817, 10.15, 5.898], [9.662, 0.844, 5.166], [1.021, 2.878, 5.036], [1.15, 9.013, 8.196], [8.06, 6.064, 11.127], [6.415, 6.608, 9.187], [2.187, 6.271, 7.689], [9.969, 4.594, 11.943], [8.39, 6.853, 15.4], [5.723, 0.973, 7.976], [9.753, 9.613, 10.136], [3.107, 1.175, 12.004], [6.803, 7.678, 8.049], [1.872, 5.429, 5.222], [10.202, 9.527, 8.68], [5.679, 7.827, 6.88], [6.22, 2.672, 9.865], [5.149, 3.364, 5.949], [10.038, 2.383, 5.555], [9.385, 9.998, 7.399], [8.171, 4.303, 7.377], [5.798, 0.552, 6.394], [6.173, 9.755, 13.923], [9.48, 3.697, 8.125], [8.848, 3.365, 5.015], [10.299, 1.856, 11.89], [4.233, 8.568, 6.684], [6.404, 9.666, 10.353], [9.373, 3.146, 9.647], [7.244, 10.468, 6.014], [8.555, 5.945, 5.245], [9.135, 7.288, 5.964], [9.782, 7.411, 12.638], [5.141, 2.283, 8.731], [8.223, 7.359, 7.323], [0.26, 7.228, 6.142], [1.817, 6.752, 6.178], [8.934, 8.699, 5.163], [3.496, 0.699, 10.557], [1.032, 1.334, 23.548], [4.69, 4.984, 19.486], [3.626, 3.084, 22.463], [10.326, 8.376, 19.863], [8.875, 6.584, 22.44], [6.747, 4.586, 18.897], [2.51, 4.833, 22.168], [4.73, 6.019, 17.704], [7.755, 4.835, 22.156], [2.596, 2.945, 18.056], [4.997, 3.088, 23.937], [7.439, 10.079, 23.973], [6.291, 1.333, 23.56], [6.234, 9.918, 19.725], [3.627, 6.586, 22.461], [5.916, 4.914, 16.513], [8.873, 10.084, 22.439], [2.184, 3.082, 23.985], [7.095, 3.195, 16.553], [1.832, 3.084, 16.326], [3.927, 8.543, 18.244], [6.292, 4.834, 23.557], [10.241, 3.084, 23.915], [1.036, 4.832, 23.55], [4.601, 3.494, 17.437], [1.522, 9.041, 17.21], [8.957, 2.832, 20.309], [5.036, 1.34, 21.978], [5.037, 8.334, 21.977], [7.44, 6.584, 23.971], [2.182, 6.585, 23.977], [1.46, 1.224, 18.244], [7.756, 8.334, 22.152], [10.284, 1.338, 21.959], [4.138, 3.051, 20.164], [2.521, 4.881, 18.748], [10.284, 8.338, 21.96], [3.862, 6.595, 20.369], [4.374, 1.542, 15.23], [6.293, 8.332, 23.555], [5.581, 1.772, 16.72], [7.44, 3.085, 23.973], [1.036, 8.335, 23.548], [8.902, 8.211, 18.414], [3.625, 10.087, 22.46], [4.996, 10.087, 23.932], [7.0, 0.227, 16.287], [2.181, 10.085, 23.981], [2.551, 10.03, 18.538], [9.505, 4.767, 18.477], [5.113, 1.175, 19.912], [3.782, 10.129, 20.363], [10.242, 6.585, 23.914], [4.996, 6.586, 23.937], [7.594, 6.198, 16.766], [5.015, 8.295, 19.884], [8.72, 0.038, 14.166], [8.044, 6.356, 18.763], [1.085, 6.918, 19.28], [0.488, 5.028, 19.839], [8.873, 3.085, 22.44], [0.019, 1.331, 19.814], [2.508, 1.337, 22.165], [10.284, 4.833, 21.962], [9.306, 1.412, 18.112], [2.511, 8.338, 22.167], [5.034, 4.839, 21.977], [1.114, 9.944, 19.969], [10.24, 10.09, 23.914], [7.755, 1.334, 22.162], [1.099, 3.101, 19.799], [8.168, 3.128, 18.477], [9.114, 10.171, 20.277], [0.994, 7.443, 14.085], [9.301, 6.528, 20.384], [9.972, 6.812, 15.508], [0.99, 9.593, 13.665], [9.931, 10.16, 12.358], [7.961, 3.011, 11.766], [7.874, 10.175, 18.376], [6.631, 1.722, 18.698], [6.587, 8.316, 11.234], [2.73, 4.198, 14.08], [2.581, 6.885, 17.443], [0.167, 6.54, 10.38], [0.499, 0.669, 15.722], [4.65, 0.587, 13.395], [5.239, 4.603, 14.722], [6.654, 4.606, 13.05], [4.056, 1.054, 18.113], [2.427, 6.419, 15.388]]}, "structure_after_r2SCAN": {"cell_angstrom": [10.5, 10.5, 29.0], "elements": "O O O O O Si Si O O O O O O O Si O O Si O O O Si Si Si Si O O Si O O O Si O Si O O O O O O O Si O O O Si O Si O O Si Si O O Si O Si O O Si Si O O O Si O Si O O Si O Si Hf Hf Hf Hf Hf O O O O Hf O O Hf O Hf Hf Hf O O O O Hf O Hf O O O O O O O O O O O O O O O Hf Hf O Hf O Hf O O O Hf O Hf O O O O Hf O Hf O Hf Hf Hf O O O O O O O O O Hf O Gd O O O Gd O Gd O O Ra Gd O Ra Gd O Gd O O", "tags": "1110111100111110000111101000101100000110110110000100000100101100011000012121212121222121221112221112222122112112122122121111221111112122122122111111111111111111111", "positions_angstrom": [[5.799, 1.974, 12.504], [2.538, 7.56, 10.167], [2.199, 4.892, 9.814], [6.349, 4.383, 5.497], [6.823, 9.136, 8.824], [1.8, 6.215, 10.76], [9.654, 6.179, 11.605], [7.95, 5.748, 14.022], [3.03, 7.819, 5.85], [0.044, 4.913, 8.228], [2.341, 10.184, 10.016], [7.945, 8.082, 15.452], [7.295, 0.362, 10.853], [5.635, 5.716, 11.598], [6.772, 1.871, 11.242], [4.617, 9.996, 6.018], [5.6, 1.878, 5.504], [1.66, 4.864, 8.284], [2.139, 3.711, 7.252], [2.053, 6.025, 12.314], [4.858, 10.255, 10.599], [7.549, 9.527, 14.783], [2.477, 8.807, 9.18], [7.954, 4.515, 5.762], [6.602, 6.67, 10.782], [3.749, 8.804, 8.199], [10.024, 2.492, 7.183], [2.183, 3.877, 5.631], [6.884, 6.804, 19.349], [4.959, 3.397, 7.577], [3.71, 1.872, 9.402], [9.565, 3.055, 11.272], [3.728, 3.622, 5.201], [8.817, 10.15, 5.898], [9.662, 0.844, 5.166], [1.021, 2.878, 5.036], [1.15, 9.013, 8.196], [8.126, 6.16, 11.052], [6.416, 6.576, 9.148], [2.187, 6.271, 7.689], [9.912, 4.534, 11.914], [8.551, 6.56, 15.269], [5.723, 0.973, 7.976], [9.716, 9.499, 10.123], [3.13, 1.241, 11.98], [6.803, 7.678, 8.049], [1.872, 5.429, 5.222], [10.202, 9.527, 8.68], [5.679, 7.827, 6.88], [6.174, 2.622, 9.913], [5.149, 3.364, 5.949], [10.038, 2.383, 5.555], [9.385, 9.998, 7.399], [8.171, 4.303, 7.377], [5.798, 0.552, 6.394], [6.286, 9.502, 13.816], [9.48, 3.697, 8.125], [8.848, 3.365, 5.015], [10.349, 1.78, 11.804], [4.233, 8.568, 6.684], [6.36, 9.618, 10.321], [9.356, 3.123, 9.626], [7.244, 10.468, 6.014], [8.555, 5.945, 5.245], [9.135, 7.288, 5.964], [9.925, 7.377, 12.645], [5.126, 2.277, 8.734], [8.223, 7.359, 7.323], [0.26, 7.228, 6.142], [1.817, 6.752, 6.178], [8.934, 8.699, 5.163], [3.471, 0.724, 10.535], [1.328, 0.798, 23.37], [4.884, 4.403, 19.358], [3.923, 2.548, 22.285], [10.602, 7.851, 19.708], [9.171, 6.048, 22.262], [7.004, 4.182, 18.788], [2.807, 4.297, 21.989], [4.965, 5.57, 17.657], [8.052, 4.299, 21.977], [2.814, 2.46, 17.958], [5.294, 2.552, 23.758], [7.736, 9.542, 23.795], [6.588, 0.796, 23.381], [6.458, 9.465, 19.587], [3.924, 6.05, 22.282], [6.132, 4.488, 16.482], [9.169, 9.548, 22.261], [2.48, 2.546, 23.806], [7.306, 2.766, 16.467], [2.042, 2.781, 16.276], [4.196, 8.08, 18.062], [6.588, 4.298, 23.378], [10.538, 2.548, 23.737], [1.333, 4.295, 23.372], [4.84, 3.063, 17.45], [1.86, 8.595, 16.88], [9.212, 2.318, 20.16], [5.333, 0.804, 21.8], [5.334, 7.798, 21.798], [7.737, 6.048, 23.793], [2.479, 6.048, 23.798], [1.692, 0.74, 18.071], [8.053, 7.797, 21.974], [10.58, 0.801, 21.78], [4.34, 2.502, 20.068], [2.773, 4.366, 18.712], [10.581, 7.802, 21.782], [4.215, 6.083, 20.217], [4.537, 1.247, 15.169], [6.59, 7.795, 23.377], [5.782, 1.362, 16.631], [7.736, 2.549, 23.795], [1.332, 7.799, 23.369], [9.293, 7.688, 18.196], [3.922, 9.551, 22.281], [5.292, 9.551, 23.753], [7.125, -0.144, 16.191], [2.478, 9.548, 23.802], [2.801, 9.537, 18.281], [9.751, 4.234, 18.302], [5.327, 0.644, 19.757], [4.009, 9.602, 20.187], [10.539, 6.049, 23.736], [5.292, 6.05, 23.758], [7.788, 5.771, 16.575], [5.269, 7.803, 19.695], [8.87, -0.306, 14.11], [8.364, 5.888, 18.546], [1.338, 6.396, 19.134], [0.722, 4.505, 19.672], [9.17, 2.549, 22.262], [0.251, 0.8, 19.625], [2.805, 0.8, 21.987], [10.581, 4.296, 21.784], [9.5, 0.915, 17.971], [2.808, 7.802, 21.988], [5.331, 4.303, 21.799], [1.363, 9.407, 19.703], [10.536, 9.554, 23.735], [8.052, 0.797, 21.983], [1.309, 2.579, 19.626], [8.371, 2.632, 18.371], [9.382, 9.634, 20.11], [1.234, 7.3, 14.145], [9.561, 5.999, 20.213], [10.126, 6.54, 15.437], [1.327, 9.482, 13.566], [10.161, 9.976, 12.327], [7.979, 2.858, 11.739], [8.086, 9.584, 18.192], [6.835, 1.291, 18.604], [6.465, 8.258, 11.183], [2.879, 3.837, 13.888], [2.838, 6.393, 17.294], [0.22, 6.476, 10.395], [0.606, 0.546, 15.642], [4.608, 0.234, 13.335], [5.422, 4.329, 14.712], [6.7, 4.442, 12.968], [4.287, 0.575, 17.952], [2.635, 6.031, 15.239]]}, "run_times": ["melt and quench of 2 cells with the learned potential PET-MAD, 64 runs (163 atoms): 2,218 to 5,334 s each on 4 vCPUs (AMD EPYC, Intel Xeon).", "r²SCAN relaxation in VASP, 128 runs (163 atoms): 1,166 to 4,806 s each on 16 vCPUs (AMD EPYC, Intel Xeon).", "HSE06 single point in VASP, 4 runs (163 atoms): 1,309 to 2,585 s each on 16 vCPUs (AMD EPYC, Intel Xeon)."]}